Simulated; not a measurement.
{"formula": "SnGe4Se5", "space_group": "C2/m", "property": "relaxed structure and formation energy", "method": {"name": "r²SCAN", "program": "our DFT code", "known_error": "On compounds other than oxides and halides in our tests, it missed measured formation enthalpies by 0.06 eV per atom and volumes by 1.6% on average. Its competing phases and elements may have used any of our builds. Put on one zero, their energies agreed within 0.13 meV per atom in nine of ten, but about one magnetic run in fifty ended in another state."}, "notes": ["A learned potential took the relaxation's first steps, and DFT finished it. No distortion of lower symmetry was looked for, except any that an order of spins or orbitals brings, so the crystal may be unstable against one.", "The values with spin–orbit coupling rest on a further run, with no atom moved. All the others leave it out.", "The hull is built from a list of measured and predicted phases of these elements, in the same method. Most of those were relaxed by a learned potential and then loosely by DFT, which in a few left the potential's cell as it was.", "A label such as Ge1 counts that element's sites, in the structure's order.", "The formation energy is relative to grey Sn, diamond Ge and trigonal Se.", "Our list of phases has no other structure of this formula, so none was compared."], "caution": "Some of these results are doubtful; see the notes after them.", "structure": {"cell": {"a": 13.42, "b": 4.027, "c": 9.9, "beta": 119.53}, "sites": [["Sn", "2a", 0, 0, 0], ["Ge", "4i", 0.1963, 0, 0.7964], ["Ge", "4i", 0.3955, 0, 0.5913], ["Se", "2c", 0, 0, 0.5], ["Se", "4i", 0.2036, 0, 0.3107], ["Se", "4i", 0.3919, 0, 0.1032]], "relaxed_in": "r²SCAN", "before_relaxation": {"source": "a calculated one from the Alexandria database", "space_group": "C2/m", "cell": {"a": 13.496, "b": 4.058, "c": 9.958, "beta": 119.53}, "sites": [["Sn", "2a", 0, 0, 0], ["Ge", "4i", 0.1979, 0, 0.7958], ["Ge", "4i", 0.3978, 0, 0.5946], ["Se", "2c", 0, 0, 0.5], ["Se", "4i", 0.2035, 0, 0.3103], ["Se", "4i", 0.3922, 0, 0.1042]]}}, "values": {"formation_energy_eV_per_atom": -0.183, "energy_above_hull_meV_per_atom": 99, "cohesive_energy_eV_per_atom": 3.32, "band_gap_eV": 0.0, "states_at_fermi_level_per_eV_per_atom": 0.002, "unenhanced_sommerfeld_coefficient_mJ_per_K2_per_mol_of_atoms": 0.005, "density_g_per_cm3": 5.74, "volume_Å3_per_atom": 23.28, "magnetic_order": "none", "formation_energy_with_spin_orbit_eV_per_atom": -0.179, "band_gap_with_spin_orbit_eV": 0.0, "states_at_fermi_level_with_spin_orbit_per_eV_per_atom": 0.002, "dimensions_of_bonding": 3, "is_polar": false, "nearest_neighbours_Å": {"Ge–Se": 2.7, "Sn–Se": 2.94}, "neighbours": {"Sn": "6 Se at 2.94 Å [SnSe₆ octahedron, angles 86 to 94°]", "Ge1": "6 Se at 2.76 to 2.90 Å [GeSe₆ octahedron, angles 87 to 94°]", "Ge2": "6 Se (1 at 2.70, 4 at 2.84 and 1 at 2.96 Å) [GeSe₆ octahedron]", "Se1": "6 Ge (2 at 2.82 and 4 at 2.84 Å)", "Se2": "5 Ge (1 at 2.70, 2 at 2.84 and 2 at 2.90 Å) and 1 Sn at 2.94 Å", "Se3": "4 Ge (2 at 2.76, 1 at 2.87 and 1 at 2.96 Å) and 2 Sn at 2.94 Å"}, "shortest_distances_of_other_pairs_Å": {"Ge–Ge": 3.95}, "lowest_mixture_of_other_formulas": [{"formula": "GeSe2", "space_group": "P2_1/c", "share_of_atoms": 0.6, "formation_energy_eV_per_atom": -0.317, "structure_is_from": "the Materials Project"}, {"formula": "SnSe", "space_group": "Pnma", "share_of_atoms": 0.2, "formation_energy_eV_per_atom": -0.455, "structure_is_from": "the Materials Project"}, {"formula": "Ge", "share_of_atoms": 0.2}], "energy_above_that_mixture_meV_per_atom": 99}, "repeats": [{"of": "relaxation and ground state", "report": ["VASP relaxed SnGe₄Se₅ again in r²SCAN, from our DFT code's structure but with its own starting spins, with VASP's own PAW files and energies of the elements. Our DFT code's values are in brackets.", "It has space group C2/m, with a = 13.397 Å (13.420 Å), b = 4.031 Å (4.027 Å), c = 9.901 Å (9.900 Å), β = 119.51° (119.53°), and no atom shifted by more than 0.006 Å within the cell.", "Formation energy: −0.182 eV per atom (−0.183).", "Volume: 23.27 Å³ per atom (23.28).", "Gap: 0.00 eV (0.00)."], "run_times": {"this_calculation": ["The learned potential PET-OMat, finite-difference Hessian to precondition DFT's relaxation (10 atoms): 11 s on 4 vCPUs (AMD EPYC)."]}}], "notes_on_the_results": {"notes": ["The states at the Fermi level are averaged over about 0.1 eV. The mesh of k-points doesn't resolve so few, so they and the Sommerfeld coefficient are only rough.", "Through its 6 Se, Sn shares edges with 2 Sn and 10 Ge, and corners with 6 Ge. Through its 6 Se, Ge1 shares edges with 3 Sn and 9 Ge, and corners with 2 Sn and 4 Ge (Ge–Se–Ge 176 to 180°). Through its 6 Se, Ge2 shares edges with 2 Sn and 10 Ge, and corners with 1 Sn and 5 Ge (Ge–Se–Ge 176 to 180°).", "No moments survive from a start with parallel spins.", "Any gap is under 0.05 eV, as the valence and conduction bands touch or nearly do. They are at most 0.03 eV apart.", "With spin–orbit coupling any gap is at most 0.03 eV.", "Its bands, in r²SCAN, touch or overlap only slightly, and that functional can close a real gap."]}, "run_times": {"relaxation_and_ground_state": ["The learned potential PET-MAD, first guess at the structure, which DFT may not use (10 atoms): 11 s on 4 vCPUs (AMD EPYC).", "Our DFT code, r²SCAN single point, 4 runs (10 atoms): from 11 s (54 k-points, light settings) to 25 s (189 k-points) on 4 vCPUs (AMD EPYC), summing to 69 s.", "Our DFT code, r²SCAN relaxation (10 atoms, 189 k-points, 5 steps): 16 s on 16 vCPUs (AMD EPYC).", "Our DFT code, r²SCAN single point with band energies (10 atoms, 108 k-points, bands at 179 k-points): 16 s on 16 vCPUs (AMD EPYC).", "Our DFT code, r²SCAN single point with band energies, 2 runs (10 atoms, 108 k-points): 20 s (bands at 40 k-points) and 26 s (bands at 52 k-points) on 4 vCPUs (AMD EPYC).", "Our DFT code, r²SCAN single point with density of states (10 atoms, 108 k-points, 864-point k-mesh for the density of states): 15 s on 16 vCPUs (AMD EPYC).", "Our DFT code, r²SCAN+SOC single point with density of states (10 atoms, 108 k-points, 864-point k-mesh for the density of states): 3.4 min on 16 vCPUs (AMD EPYC).", "Our DFT code, r²SCAN+SOC single point with band energies, 2 runs (10 atoms, 108 k-points): 23 s (bands at 9 k-points) and 33 s (with a search for the band edges over many further k-points) on 16 vCPUs (AMD EPYC).", "Together these used 90 vCPU-minutes."]}}